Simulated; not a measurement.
{"formula": "Li3Dy2HoSe6", "space_group": "C2/m", "property": "Bader charges", "method": {"name": "r²SCAN, with Bader's analysis of the density", "program": "our DFT code", "known_error": "In our tests on ten compounds of lanthanides with 4f in the core, our DFT code's charge on the lanthanide was 0.03 to 0.08 e higher than VASP's, and no other element's differed by more."}, "notes": ["A Bader charge is not an oxidation state: in a salt it's usually smaller, and in an alloy it also counts how the atoms share the space.", "Our own script averages the atoms' charges, and gives any maximum of the density on a bond between two like atoms of a non-metal or metalloid to those atoms.", "The remaining notes are on the crystal's structure and ground state.", "Dy and Ho are calculated as trivalent, with their 4f electrons held in the core, so those moments and levels are left out. Their PAW files are pslibrary's, regenerated with an added f projector that was set by agreement with VASP.", "The gap in r²SCAN is typically 20 to 30% too narrow, by our tests."], "values": {"mean_charges_e": {"Li": 0.91, "Dy": 1.88, "Ho": 1.89, "Se": -1.4}, "mean_basin_volumes_Å3": {"Li": 4.1, "Dy": 16.1, "Ho": 15.7, "Se": 36.0}}, "structure": {"cell": {"a": 7.011, "b": 12.142, "c": 6.894, "beta": 109.82}, "sites": [["Li", "2a", 0, 0, 0], ["Li", "4g", 0, 0.334, 0], ["Dy", "4h", 0, 0.1667, 0.5], ["Ho", "2d", 0, 0.5, 0.5], ["Se", "4i", 0.2514, 0, 0.7508], ["Se", "8j", 0.2501, 0.1661, 0.2489]], "relaxed_in": "r²SCAN", "starting_structure": "a calculated one from the Alexandria database"}, "ground_state": {"method": "r²SCAN", "program": "our DFT code", "energy_above_hull_meV_per_atom": 0, "magnetic_order_without_4f_moments": "none"}, "run_times": {"this_property": ["Our DFT code, r²SCAN single point with Bader charges (12 atoms, 135 k-points): 15 s on 4 vCPUs (AMD EPYC)."]}}